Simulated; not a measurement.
{"formula": "C5H9CuNO5", "space_group": "P-1", "property": "Bader charges", "method": {"name": "r²SCAN+rVV10, with Bader's analysis of the density", "program": "our DFT code", "known_error": "In our tests on over 100 crystals, our DFT code's and VASP's mean charges of an element differed by 0.01 e in the median, and by about 0.3 e at most, in perchlorates, where our DFT code's match a calculation with all the electrons."}, "notes": ["Sites are numbered by element in the order of the structure's list, and are given only where an element's atoms differ by 0.05 e or more.", "A Bader charge is not an oxidation state: in a salt it's usually smaller, and in an alloy it also counts how the atoms share the space.", "Our own script averages the atoms' charges, and gives any maximum of the density on a bond between two like atoms of a non-metal or metalloid to those atoms.", "The remaining notes are on the crystal's structure and ground state.", "r²SCAN binds monovalent Cu in oxides too weakly against divalent Cu and the metal, by about 0.1 eV for each Cu atom in our test against measurement. So it makes Cu₂O unstable against CuO and Cu, though the real one is stable.", "Without a U, the gap in r²SCAN+rVV10 of a compound with moments on an open d shell can be several times too narrow.", "r²SCAN+rVV10 can choose the wrong magnetic order, or give one to a crystal that really has none."], "values": {"mean_charges_e": {"N": -1.3, "H": 0.07, "Cu": 1.21, "C": 1.1, "O": -1.22}, "charges_of_unlike_sites_e": {"C1": 1.5, "C2": 0.3, "C3": 1.69, "C4": 1.71, "C5": 0.32}, "mean_basin_volumes_Å3": {"N": 11.4, "H": 6.0, "Cu": 9.2, "C": 7.4, "O": 15.4}}, "structure": {"cell": {"a": 6.292, "b": 6.958, "c": 9.75, "alpha": 105.77, "beta": 97.47, "gamma": 107.44}, "sites": [["N", "2i", 0.1637, 0.2441, 0.5042], ["H", "2i", 0.1112, 0.7831, 0.3941], ["H", "2i", 0.0247, 0.6649, 0.0984], ["H", "2i", 0.1183, 0.1373, 0.2821], ["H", "2i", 0.1594, 0.2679, 0.7203], ["H", "2i", 0.1036, 0.4758, 0.6679], ["H", "2i", 0.3105, 0.4499, 0.1084], ["H", "2i", 0.4212, 0.1438, 0.5849], ["H", "2i", 0.449, 0.2142, 0.4237], ["H", "2i", 0.4881, 0.5839, 0.4037], ["Cu", "2i", 0.3837, 0.944, 0.8686], ["C", "2i", 0.0321, 0.1788, 0.3708], ["C", "2i", 0.0721, 0.3049, 0.6324], ["C", "2i", 0.1704, 0.7687, 0.0708], ["C", "2i", 0.366, 0.3117, 0.0757], ["C", "2i", 0.4008, 0.2549, 0.5282], ["O", "2i", 0.1727, 0.8363, 0.6538], ["O", "2i", 0.1424, 0.7689, 0.9407], ["O", "2i", 0.2992, 0.1983, 0.9427], ["O", "2i", 0.3454, 0.8723, 0.1735], ["O", "2i", 0.4896, 0.2865, 0.1763]], "relaxed_in": "r²SCAN+rVV10", "starting_structure": "a measured one from the Crystallography Open Database"}, "ground_state": {"method": "r²SCAN+rVV10", "program": "our DFT code", "energy_above_hull_meV_per_atom": 197, "magnetic_order": "antiferromagnetic"}, "notes_on_the_results": {"notes": ["The remaining notes are on the crystal's structure and ground state.", "Its volume ends 8% smaller than in the measured structure from which it began. The calculation leaves out thermal and zero-point expansion."]}, "run_times": {"this_property": ["Our DFT code, r²SCAN+rVV10 single point with Bader charges (42 atoms, 120 k-points, spin-polarised): 2.5 min on 16 vCPUs (Intel Xeon)."]}}